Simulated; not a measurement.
{"formula": "Sr3CaRh", "space_group": "C2/m", "property": "plasma frequency and Fermi velocity", "method": {"name": "r²SCAN", "program": "The DFT code and BoltzTraP2 26.3.1", "known_error": "In our tests on 28 metals, its plasma frequencies missed the measured ones by 13% in the median and were mostly too high, most of all in the magnets Fe and FeSn, at 1.7 and 2.6 times the measured."}, "notes": ["BoltzTraP2 interpolated the bands from 433 irreducible k-points. The sums over the Fermi surface are at 300 K, without spin–orbit coupling. The plasma frequency is Drude's, unscreened. All electrons are taken to have one mean free path λ, which isn't calculated. Correlations that make electrons heavier are left out."], "values": {"plasma_frequency_eV": 2.41, "rms_fermi_velocity_1e5_m_per_s": 3.93, "resistivity_times_mean_free_path_1e-16_ohm_m2": 34.7, "lowest_plasma_frequency_eV": 2.32, "highest_plasma_frequency_eV": 2.55, "resistivity_times_mean_free_path_along_best_axis_1e-16_ohm_m2": 30.8, "resistivity_times_mean_free_path_along_worst_axis_1e-16_ohm_m2": 37.2}, "structure": {"cell": {"a": 12.841, "b": 9.652, "c": 8.882, "beta": 133.3}, "sites": [["Sr", "4i", 0.0506, 0, 0.3544], ["Sr", "8j", 0.2468, 0.2986, 0.7989], ["Ca", "4i", 0.455, 0, 0.7723], ["Rh", "4i", 0.2553, 0, 0.8678]], "relaxed_in": "r²SCAN", "starting_structure": "a calculated one from the Alexandria database"}, "ground_state": {"method": "r²SCAN", "program": "dft", "energy_above_hull_meV_per_atom": 28, "magnetic_order": "none"}, "notes_on_the_results": {"notes": ["The plasma frequency is 2.55 eV at 12° from the normal to the ab plane, 2.34 along b and 2.32 at 12° from a, with a root mean square of 2.41. On their own k-mesh, these sums have 0.57 states per eV and atom at the Fermi level.", "The resistivity times λ is 30.8 × 10⁻¹⁶ Ω m² at 7° from the normal to the ab plane, 37.0 at 7° from a and 37.2 along b, with a harmonic mean of 34.7."]}, "run_times": {"this_property": ["r²SCAN single point with band energies, 5 runs (10 atoms, 108 k-points): from 13 s (bands at 57 k-points) to 28 s (bands at 320 k-points) on 16 vCPUs (AMD EPYC), summing to 1.9 min.", "BoltzTraP2, band interpolation and Boltzmann transport, 3 runs (10 atoms, 7 bands): from 3 s (57 irreducible k-points) to 5 s (433 irreducible k-points) on 4 vCPUs (AMD EPYC), summing to 11 s.", "Together these used 31 vCPU-minutes."]}}